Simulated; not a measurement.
{"formula": "Na3BP2", "space_group": "P2_1/c", "property": "point defect", "of": {"defect": "interstitial P"}, "method": {"name": "r²SCAN supercell at one k-point, searched from several starting structures in PBEsol, corrected for its size, and set against HSE06's band edges", "program": "VASP 6.6.1, with our DFT code for the band edges and the permittivity, and pydefect 0.10.1 for the correction"}, "notes": ["Charges from +3 to −3 were calculated, in a supercell of 72 atoms whose images lie 11.6 Å apart. There, at one mean-value k-point, away from Γ, VASP relaxed 25 defect structures with PBEsol, and then, with r²SCAN, the best at each charge that the defect held. A relaxation stops, often at its first step in the second functional, once it is predicted to gain under 4 meV more in the first or 8 meV in the second, and that gain is counted. One that runs out of steps may have up to 50 meV left. The size correction (after Kumagai and Oba) uses a static permittivity of 7.0 to 12.3 by axis.", "The remaining notes are on the crystal's structure and ground state.", "The gap in r²SCAN is typically 20 to 30% too narrow, by our tests."], "caution": "Some of these results are doubtful; see the notes after them.", "structure": {"cell": {"a": 6.97, "b": 9.227, "c": 9.112, "beta": 110.91}, "sites": [["Na", "4e", 0.2226, 0.0258, 0.3898], ["Na", "4e", 0.2417, 0.0676, 0.9761], ["Na", "4e", 0.2628, 0.7144, 0.1823], ["B", "4e", 0.226, 0.1715, 0.6821], ["P", "4e", 0.002, 0.7241, 0.3644], ["P", "4e", 0.4475, 0.0605, 0.732]], "relaxed_in": "r²SCAN", "starting_structure": "a measured one from the Crystallography Open Database"}, "values": {"host_band_gap_eV": 2.61, "stable_charges": [1, 0, -1], "transition_levels": [{"charges": "+1/0", "above_valence_band_eV": 0.36, "below_conduction_band_eV": 2.25}, {"charges": "0/-1", "above_valence_band_eV": 1.21, "below_conduction_band_eV": 1.4}], "formation_energy_with_fermi_level_at_valence_band_top_eV": {"+3": 1.51, "+2": 1.49, "+1": 1.38, "0": 1.74, "-1": 2.95, "-3": 8.73}, "formation_energy_with_fermi_level_in_mid_gap_eV": 1.64, "growth_for_these_energies": {"favours_the_defect": "most", "chemical_potentials_from_elements_at_0_K_eV": {"P": -0.64}, "in_equilibrium_with": ["the phases into which the crystal would decompose, in its place", "solid Na₃P from the Materials Project", "solid Na₅P₄ (structure by analogy)"]}, "opposite_growth": {"chemical_potentials_from_elements_at_0_K_eV": {"P": -0.71}, "in_equilibrium_with": ["the phases into which the crystal would decompose, in its place", "solid BP from the Materials Project", "solid B₆P from the Materials Project"], "adds_to_formation_energy_eV": 0.07}, "unpaired_electrons": {"+1": 0, "0": 1, "-1": 0}, "capture_of_a_carrier": {"charge_before": 0, "captures": "electron", "zero_phonon_line_eV": 1.39, "relaxation_energy_eV": 0.45, "mean_phonon_energy_meV": 44, "huang_rhys_factor": 10.3, "classical_barrier_to_nonradiative_capture_eV": 0.49, "emission_peak_if_radiative_eV": 0.94, "emission_width_at_300_K_eV": 0.4}}, "ground_state": {"method": "r²SCAN", "program": "our DFT code", "energy_above_hull_meV_per_atom": 6, "magnetic_order": "none"}, "notes_on_the_results": {"notes": ["Aligned by the mean electrostatic potential, HSE06's valence-band top lies 0.24 eV below r²SCAN's, and its conduction-band bottom 0.06 eV above r²SCAN's, whose gap is 2.31 eV with the supercell's settings. Unless it is said below, a deep level stays put while those edges move, so its depth changes by that edge's shift.", "At a charge of −1, it has 1 B at 1.87 Å, 1 P at 2.27 Å and 3 Na at 2.72 to 2.77 Å. At a charge of 0, with one unpaired electron and 78% of the atoms' spin on two P, it has 1 B at 1.91 Å, 1 P at 2.18 Å and 1 Na at 2.80 Å. At a charge of +1, it has 1 B at 2.07 Å, 2 P at 2.17 to 2.35 Å and 2 Na at 2.87 to 2.96 Å, and one Na atom has moved 1.0 Å away from it.", "At a charge of +3 it or the atoms near it can rearrange, but the best such structure that was found misses being stable by 0.13 eV where it comes nearest: it has 3 P at 2.21 to 2.28 Å, and one Na atom has moved 2.2 Å away from it.", "These energies put the crystal 6 meV per atom above its competing phases of other formulas, which is within the functional's error, so it is taken as level with them, which narrows the chemical potentials' range or fixes them. From its element at 0 K, whatever else that would form, it costs 0.64 eV less.", "At a charge of 0 the defect can capture an electron from the conduction-band bottom, which frees 1.39 eV. The atoms then move, by 3.3 amu^½ Å in mass-weighted distance, and give 0.45 eV to phonons, so the emission peaks at 0.94 eV. Of that relaxation, 0.19 eV is the correction for the cell's size, mostly for the ions' polarisation beyond it. The motion and its forces are only those within the cell. By the forces that set off that motion, the phonons' mean energy is 44 meV, and so the Huang–Rhys factor is 10. That makes the band 0.33 eV wide at half its height in the cold, and 0.40 eV at 300 K. The two states' parabolas cross 0.49 eV up, which is the classical barrier to capture without light. Any error in HSE06's gap passes into these energies. Stiff modes rule the phonons' mean energy, so the Huang–Rhys factor is a lower bound. The electron is taken from its band's edge, though by this method it first traps itself in this crystal, by perhaps 0.22 eV, which would lower the zero-phonon line by as much. In our tests in GaN, this method's emission peaks were 0.15 to 0.9 eV too low.", "The size correction reaches 1.7 eV, so the energy at a charge of +3 is less sure. Each charge's spin was chosen at a k-point that splits degenerate levels, and in PBEsol unless another came close there, so a higher one may be the true one. Only its likeliest places were calculated, so a lower one may have been missed. Only the nearest neighbours are listed, so longer bonds may be left out. HSE06 often makes so wide a gap too narrow, by a few tenths of an eV or, in the widest, by over 2 eV, so levels may lie further from one edge or both than is given, and one just inside the true gap may be missed. The edges' error also passes into the formation energies of charged states, and of those with a shallow or localised carrier.", "The remaining notes are on the crystal's structure and ground state.", "An estimate puts this formula's other structure higher. It rests on a stored DFT result in our DFT code's r²SCAN+rVV10, shifted by a fit to the scale of our DFT code's r²SCAN. Only the shift depends on a structure that a learned potential relaxed."], "on_the_method": {"known_error": "This sort of defect wasn't checked systematically, but donors' levels deeper than 0.1 eV were 0.4 eV from measured ones on average, and anion vacancies' 0.6 eV; formation energies were 0.5 eV off for Schottky and Frenkel pairs, nearly all in halides, and a like calculation of neutral oxygen vacancies was 0.8 eV off."}}, "run_times": {"this_property": ["Our DFT code, r²SCAN single point (24 atoms, 20 k-points): 23 s on 4 vCPUs (AMD EPYC 7R43).", "Our DFT code, HSE06 single point with band energies (24 atoms, 20 k-points, bands at 4 k-points): 3.0 min on 32 vCPUs (Intel Xeon).", "Our DFT code, r²SCAN single point with band energies (24 atoms, 40 k-points, bands at 4 k-points): 9 s on 16 vCPUs (AMD EPYC).", "Our DFT code, r²SCAN DFPT Γ-point phonons, permittivity and Born charges with their ground state (24 atoms, 24 k-points, further k-points of its own for the field's response): 60 s on 16 vCPUs (AMD EPYC).", "pydefect, finite-size charge corrections, 30 runs: 2 to 3 s each on 4 vCPUs, summing to 62 s.", "Its runs, timed or not, include those on the perfect crystal, and any on an element, but not those behind its hull of competing phases."]}}